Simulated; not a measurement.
{"formula": "RbCaVBr6", "space_group": "P312", "property": "effective masses", "method": {"name": "r²SCAN+U+rVV10 without spin–orbit coupling or phonons, as the bare bands' conductivity masses, averaged over each edge's carriers at 300 K", "program": "The DFT code and BoltzTraP2 26.3.1"}, "notes": ["A carrier's mass is the harmonic mean over directions.", "The distance to the next band is the least at one k-point, among the states within 0.1 eV of the edge.", "A density-of-states mass is that of one band with both spins which would hold as many carriers.", "The moments are held in their order, which a real crystal may have lost at 300 K. Another order, even of nearly the same energy, can halve or double a heavy mass.", "These masses can depend strongly on the U, and with the same U two codes differed by a quarter in one of our tests. Real carriers in such a crystal may hop as small polarons, which are left out.", "The remaining notes are on the crystal's structure and ground state.", "In our tests on five chlorides and bromides, the gap in r²SCAN with a U was up to 1.5 eV too narrow.", "r²SCAN+U+rVV10 can choose the wrong magnetic order, or give one to a crystal that really has none."], "caution": "Some of these results are doubtful; see the notes after them.", "structure": {"cell": {"a": 7.074, "c": 7.314}, "sites": [["Rb", "1a", 0, 0, 0], ["Ca", "1d", "1/3", "2/3", 0.5], ["V", "1f", "2/3", "1/3", 0.5], ["Br", "6l", 0.3795, 0.0332, 0.705]], "relaxed_in": "r²SCAN+U+rVV10 (U = 1 eV on V)", "starting_structure": "a calculated one from the Alexandria database"}, "values": {"electron_mass_mₑ": 9.6, "electron_masses_by_direction_mₑ": {"in the ab plane": 12, "along c": 7.2}, "electron_density_of_states_mass_mₑ": 4.0, "effective_density_of_conduction_states_at_300_K_per_cm3": 2e+20, "conduction_bottom_at": "Γ", "distance_to_the_next_conduction_band_of_its_spin_eV": 1.3, "distance_to_the_conduction_bottom_of_the_other_spin_eV": 1.26, "hole_mass_mₑ": 7.0, "hole_masses_by_direction_mₑ": {"in the ab plane": 6.9, "along c": 7.4}, "hole_density_of_states_mass_mₑ": 6.7, "effective_density_of_valence_states_at_300_K_per_cm3": 4.3e+20, "valence_top_at": "M", "distance_to_the_next_valence_band_of_its_spin_eV": 0.11, "distance_to_the_valence_top_of_the_other_spin_eV": 0.52}, "ground_state": {"method": "r²SCAN+U+rVV10", "program": "dft", "energy_above_hull_meV_per_atom": 48, "magnetic_order": "ferromagnetic", "kind_of_order_is_decided_in_this_method": false}, "notes_on_the_results": {"notes": ["HSE06 puts the valence top at K, so the holes' masses may differ from these.", "The gap of these bands, 1.39 eV, is well under HSE06's, 2.67, but HSE06 can overstate the gaps of such compounds, so either may be the nearer.", "The remaining notes are on the crystal's structure and ground state.", "The magnetic order is undecided, since the lowest states are too close to rank with confidence. The spins lie 7.1 Å or more apart and hardly couple, so they would be paramagnetic at all but the lowest temperatures.", "The gap depends on the order: in r²SCAN+U+rVV10 and on the same k-points, another state, with opposed spins and no net moment, has a gap that is 0.06 eV wider."], "on_the_method": {"known_error": "We have no test on magnets or on bands as narrow as its electrons' and holes', whose masses depend strongly on the functional and the U, and whose real carriers often hop as small polarons."}}, "run_times": {"this_property": ["r²SCAN+U+rVV10 single point with band energies, 4 runs (9 atoms, 150 k-points, spin-polarised): from 30 s (bands at 128 k-points) to 80 s (bands at 320 k-points) on 16 vCPUs, summing to 3.1 min.", "BoltzTraP2, band interpolation and Boltzmann transport (9 atoms, 3 bands, 121 irreducible k-points): 2 s on 4 vCPUs (Intel Xeon).", "Together these used 50 vCPU-minutes."]}}